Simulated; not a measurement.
{"formula": "CaNb2O4", "space_group": "Pbcm", "property": "point defect", "of": {"defect": "S on O's site", "site": ["O", "4d", 0.4941, 0.6402, 0.25]}, "method": {"name": "HSE06 supercell at one k-point, with the atoms relaxed from where r²SCAN left them after a search in PBEsol, and corrected for its size, with r²SCAN's changes of energy in a larger supercell of 224 atoms", "program": "VASP 6.6.1, with our DFT code for the band gap and the permittivities, and pydefect 0.10.1 for the correction", "known_error": "This sort of defect wasn't checked systematically, but donors' levels deeper than 0.1 eV were 0.3 eV from measured ones on average, and anion vacancies' 0.5 eV; those tests had no larger supercell and no relaxation in the hybrid."}, "notes": ["An electron that might trap itself beside it wasn't sought. Only the nearest neighbours are listed, so longer bonds may be left out. An element's sites are numbered in the order in which the structure lists them.", "The remaining notes are on the crystal's structure and ground state.", "The gap in r²SCAN is typically 20 to 30% too narrow, by our tests."], "caution": "Some of these results are doubtful; see the notes after them.", "values": {"host_band_gap_eV": 2.07, "stable_charges": [0, -1], "transition_levels": [{"charges": "0/-1", "above_valence_band_eV": 1.88, "below_conduction_band_eV": 0.2}], "capture_of_a_carrier": {"charge_before": -1, "captures": "hole", "zero_phonon_line_eV": 1.88, "relaxation_energy_eV": 0.23, "mean_phonon_energy_meV": 57, "huang_rhys_factor": 4.1, "classical_barrier_to_nonradiative_capture_eV": 2.94, "emission_peak_if_radiative_eV": 1.65, "emission_width_at_300_K_eV": 0.3}}, "structure": {"cell": {"a": 5.058, "b": 11.898, "c": 5.844}, "sites": [["Ca", "4d", 0.1915, 0.0037, 0.25], ["Nb", "4c", 0.3439, 0.25, 0], ["Nb", "4d", 0.1597, 0.7464, 0.25], ["O", "4d", 0.4861, 0.8565, 0.25], ["O", "4d", 0.4941, 0.6402, 0.25], ["O", "8e", 0.0074, 0.1379, 0.5043]], "relaxed_in": "r²SCAN", "starting_structure": "a measured one from the Crystallography Open Database"}, "ground_state": {"method": "r²SCAN", "program": "our DFT code", "energy_above_hull_meV_per_atom": 0, "magnetic_order": "none"}, "notes_on_the_results": {"notes": ["Charges from +2 to −2 were calculated, in a supercell of 112 atoms whose images lie 11.7 Å apart. There, at one mean-value k-point, away from Γ, VASP relaxed 61 defect structures with PBEsol, and then, with r²SCAN, the best at each charge that the defect held. A relaxation stops, often at its first step in the second functional, once it is predicted to gain under 4 meV more in the first or 8 meV in the second, and that gain is counted. One that runs out of steps may have up to 50 meV left. The size correction (after Kumagai and Oba) uses a static permittivity of 7.8 to 14.0 by axis. Each of three sites of O had its own search through the charges. The numbers here are for the site O2, on which the defect costs least in r²SCAN, to within 0.1 eV, in mid-gap.", "VASP then relaxed the perfect cell and three of the defect's structures in HSE06, on the same lattice. The perfect cell's atoms moved by up to 0.02 Å, which gained 0.18 eV, and the defect's structures were given the same moves beforehand. The valence-band top is the perfect cell's highest level, moved by r²SCAN's step from its k-point to the true top. The gap of 2.07 eV is HSE06's by our DFT code on r²SCAN's structure, less the 0.01 eV by which relaxing narrowed it at the cell's k-point.", "With r²SCAN, VASP also relaxed the states that are stable or nearly so in a larger supercell, of 224 atoms whose images lie 15.5 Å apart, and corrected them likewise. That changed their energies by 0.00 eV at 0 and −0.01 eV at −1. HSE06 wasn't run in that cell, and its energies at those charges are given the same changes.", "As the Fermi level rises through the gap, the defect's charge goes from 0 to −1. (0/−1) lies 1.88 eV above the valence-band top and 0.20 eV below the conduction-band bottom. No positive state was found to be stable in the gap.", "Counting from the valence-band top, the study from r²SCAN's energies, in HSE06's gap of 2.08 eV on r²SCAN's structure, has (0/−1) at 1.74 eV. Not all of that study's levels are settled.", "At a charge of 0, it has 3 Nb at 2.38 to 2.50 Å and 1 Ca at 2.52 Å, where O had 3 Nb at 2.11 Å, 1 Ca at 2.28 Å and 1 O at 2.54 Å (of which 1 O is now 3.00 Å away), and lies 0.5 Å off the site. At a charge of −1, with one unpaired electron and 61% of the atoms' spin on three Nb, it has 3 Nb at 2.41 to 2.57 Å, 1 Ca at 2.53 Å and 3 O at 2.87 to 2.91 Å, where O had 3 Nb at 2.11 Å, 1 Ca at 2.28 Å and 3 O at 2.54 to 2.94 Å (of which 1 O is now 3.10 Å away), and lies 0.6 Å off the site.", "The defect's own relaxation in HSE06 gained 0.00 eV at 0, 0.01 eV at −1 and 0.05 eV at −2.", "At a charge of −1 the defect can capture a hole from the valence-band top, which frees 1.88 eV. The atoms then move, by 1.1 amu^½ Å in mass-weighted distance, and give 0.23 eV to phonons, so the emission peaks at 1.65 eV. Of that relaxation, 0.06 eV is the correction for the cell's size, mostly for the ions' polarisation beyond it. The motion and its forces are only those within the cell. By the forces that set off that motion, the phonons' mean energy is 57 meV, and so the Huang–Rhys factor is 4.1. That makes the band 0.27 eV wide at half its height in the cold, and 0.30 eV at 300 K. The two states' parabolas cross 2.9 eV up, which is the classical barrier to capture without light. Any error in HSE06's gap passes into these energies. Stiff modes rule the phonons' mean energy, so the Huang–Rhys factor is a lower bound. In our one test, HSE06 put the emission of C in GaN 0.6 eV too low.", "The levels on the other sites are only for information, and are from r²SCAN's energies in the first supercell, counted from HSE06's valence-band top. On O1 it costs 0.10 eV more in mid-gap, and has no level in the gap. On O3 it costs 0.65 eV more in mid-gap, and has no level in the gap."]}, "run_times": {"this_property": ["Our DFT code, r²SCAN single point (28 atoms, 24 k-points): 13 s on 4 vCPUs (AMD EPYC).", "Our DFT code, HSE06 single point with band energies (28 atoms, 24 k-points, bands at 6 k-points): 2.9 min on 16 vCPUs (AMD EPYC).", "Our DFT code, r²SCAN single point with band energies (28 atoms, 64 k-points, bands at 4 k-points): 30 s on 4 vCPUs (AMD EPYC).", "Our DFT code, r²SCAN DFPT Γ-point phonons, permittivity and Born charges with their ground state (28 atoms, 48 k-points, further k-points of its own for the field's response): 2.2 min on 16 vCPUs (AMD EPYC).", "pydefect, finite-size charge corrections, 88 runs: 2 to 5 s each on 4 vCPUs, summing to 3.7 min.", "Its runs, timed or not, include those on the perfect crystal, and the semilocal search for the defect's structures."]}}